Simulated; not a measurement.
{"formula": "CuHg2AlS4", "space_group": "I-4", "property": "orbital make-up of the electronic states", "method": {"name": "r²SCAN, with Löwdin's projections of the states", "program": "our DFT code", "known_error": "In our tests on 61 crystals, our DFT code and VASP agreed within 0.05 eV on a centre and 1 point on a share nine times in ten, but another choice of orbitals often changes a share by 10 to 60% of itself, and typically moves a centre by 0.1 eV, or by 0.3 for an early metal's d and 0.7 for a metal's p."}, "notes": ["Our DFT code projects the states on free atoms' orbitals, made orthogonal by Löwdin's method, and our own script averages over energy, so counts and shares are approximate.", "A shell's centre is the mean energy of the middle 80% of its filled states, over all its element's atoms, and its marks are the means around their 10% and 90% points. Its count includes its share of the bonds, so a formally empty shell has one too.", "Energies are from the valence-band top, and states are counted down to −12 eV, or −17 for Hg 5d, Al 3p and S 3p. A shell may have gaps between its marks, so its centre is a mean and needn't be a level. Weight in a distant band can pull a mark far out, and the centre too.", "The shares of the highest filled and the lowest empty state are means over any states that are degenerate with them. Those within 0.3 eV can differ, since a flatter band nearby can outweigh that state.", "These states are calculated without spin–orbit coupling, which would split Hg 5d.", "The remaining notes are on the crystal's structure and ground state.", "r²SCAN puts Cu's and Ag's filled d levels too high, so such a compound's gap is typically 0.6 to 1.1 eV too narrow, and can close."], "caution": "Some of these results are doubtful; see the notes after them.", "structure": {"cell": {"a": 5.647, "c": 10.941}, "sites": [["Cu", "2a", 0, 0, 0], ["Hg", "2b", 0, 0, 0.5], ["Hg", "2c", 0, 0.5, 0.25], ["Al", "2d", 0, 0.5, 0.75], ["S", "8g", 0.2056, 0.2531, 0.8745]], "relaxed_in": "r²SCAN", "starting_structure": "a calculated one from the Alexandria database"}, "values": {"filled_shells": {"Cu 3d": {"electrons_per_atom": 9.8, "centre_eV": -1.33, "lower_mark_eV": -3.3, "upper_mark_eV": -0.3}, "Hg 5d": {"electrons_per_atom": 10.0, "centre_eV": -6.99, "lower_mark_eV": -7.4, "upper_mark_eV": -5.2}, "Al 3p": {"electrons_per_atom": 1.6, "centre_eV": null, "lower_mark_eV": null, "upper_mark_eV": -2.3}, "S 3p": {"electrons_per_atom": 4.9, "centre_eV": -3.54, "lower_mark_eV": -6.5, "upper_mark_eV": -1.1}}, "shares_within_0.3_eV_of_the_valence_band_top_percent": {"Cu 3d": 51, "S 3p": 42, "Hg 5d": 2, "Al 3p": 1, "the rest": 4}, "shares_within_0.3_eV_of_the_conduction_band_bottom_percent": {"S 3p": 21, "Cu 3d": 3, "the rest": 75}, "shares_of_the_highest_filled_state_percent": {"S 3p": 48, "Cu 3d": 45, "Hg 5d": 3, "Al 3p": 1, "the rest": 3}, "shares_of_the_lowest_empty_state_percent": {"S 3p": 12, "the rest": 88}}, "ground_state": {"method": "r²SCAN", "program": "our DFT code", "energy_above_hull_meV_per_atom": 16, "magnetic_order": "none"}, "notes_on_the_results": {"notes": ["Part of Al 3p lies far down, among the s bands, which pull its lower mark down to −13.6 eV, and can pull its centre too, which comes out at −7.58 eV, so neither is given as a value.", "The rest of the states lies in shells that aren't named, such as most elements' outer s, or in no orbital, as between the atoms. At the conduction-band bottom it is so large that the named shells are a poor description. Most metals' empty p shells aren't projected on, so their neighbours' counts and shares take in part of that weight."]}, "run_times": {"this_property": ["Our DFT code, r²SCAN single point with density of states (8 atoms, 6×6×6 k-mesh, 11×11×11 k-mesh for the density of states): 19 s on 16 vCPUs (AMD EPYC)."]}}